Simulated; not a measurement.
{"formula": "PtAg", "space_group": "Pmmn", "property": "plasma frequency and Fermi velocity", "method": {"name": "r²SCAN", "program": "The DFT code and BoltzTraP2 26.3.1", "known_error": "In our tests on 28 metals, its plasma frequencies missed the measured ones by 13% in the median and were mostly too high, most of all in the magnets Fe and FeSn, at 1.7 and 2.6 times the measured."}, "notes": ["BoltzTraP2 interpolated the bands from 495 irreducible k-points. The sums over the Fermi surface are at 300 K, without spin–orbit coupling. The plasma frequency is Drude's, unscreened. All electrons are taken to have one mean free path λ, which isn't calculated. Correlations that make electrons heavier are left out."], "values": {"plasma_frequency_eV": 7.09, "rms_fermi_velocity_1e5_m_per_s": 9.06, "resistivity_times_mean_free_path_1e-16_ohm_m2": 9.07, "lowest_plasma_frequency_eV": 5.75, "highest_plasma_frequency_eV": 7.87, "resistivity_times_mean_free_path_along_best_axis_1e-16_ohm_m2": 7.17, "resistivity_times_mean_free_path_along_worst_axis_1e-16_ohm_m2": 14.0}, "structure": {"origin_choice": 2, "cell": {"a": 2.802, "b": 4.747, "c": 4.871}, "sites": [["Pt", "2a", 0.25, 0.25, 0.0116], ["Ag", "2b", 0.25, 0.75, 0.4854]], "relaxed_in": "r²SCAN", "starting_structure": "a calculated one from the Alexandria database"}, "ground_state": {"method": "r²SCAN", "program": "dft", "energy_above_hull_meV_per_atom": 37, "magnetic_order": "none"}, "notes_on_the_results": {"notes": ["The plasma frequency is 7.87 eV along a, 7.49 along b and 5.75 along c, with a root mean square of 7.09. On their own k-mesh, these sums have 0.38 states per eV and atom at the Fermi level.", "The resistivity times λ is 7.17 × 10⁻¹⁶ Ω m² along a, 8.35 along b and 14.0 along c, with a harmonic mean of 9.07.", "The remaining notes are on the crystal's structure and ground state.", "The crystal lies 37 meV per atom above another structure of this formula, one from the Materials Project in space group R-3m."]}, "run_times": {"this_property": ["r²SCAN single point with band energies, 3 runs (4 atoms, 648 k-points): from 11 s (bands at 495 k-points) to 22 s (bands at 320 k-points) on 4 vCPUs, summing to 53 s.", "BoltzTraP2, band interpolation and Boltzmann transport, 2 runs (4 atoms, 8 bands): 11 s (495 irreducible k-points) and 13 s (192 irreducible k-points) on 4 vCPUs (AMD EPYC).", "Together these used 5.1 vCPU-minutes."]}}